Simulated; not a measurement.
{"formula": "Ca2PtSi", "space_group": "Amm2", "property": "relaxed structure and formation energy", "method": {"name": "r²SCAN", "program": "our DFT code", "known_error": "On alloys and other crystals with few anions or none in our tests, it missed measured formation enthalpies by 0.05 eV per atom and volumes by 1.5% on average. Its competing phases and elements may have used any of our builds. Put on one zero, their energies agreed within 0.13 meV per atom in nine of ten, but about one magnetic run in fifty ended in another state."}, "notes": ["A learned potential took the relaxation's first steps, and DFT finished it. No distortion of lower symmetry was looked for, except any that an order of spins or orbitals brings, so the crystal may be unstable against one.", "The values with spin–orbit coupling rest on a further run, with no atom moved. All the others leave it out. In our tests on six compounds, our DFT code and VASP differed by 0.01 eV per atom on average in the coupling's effect on the formation energy.", "The hull is built from a list of measured and predicted phases of these elements, in the same method. Most of those were relaxed by a learned potential and then loosely by DFT, which in a few left the potential's cell as it was.", "In our tests the cohesive energies of 22 transition metals missed by 0.4 eV per atom on average, and a compound carries its elements' errors in proportion.", "The states at the Fermi level are averaged over about 0.1 eV.", "A label such as Ca1 counts that element's sites, in the structure's order.", "The formation energy is relative to fcc Ca, fcc Pt and diamond Si."], "values": {"formation_energy_eV_per_atom": -0.851, "energy_above_hull_meV_per_atom": 52, "cohesive_energy_eV_per_atom": 4.48, "band_gap_eV": 0.0, "states_at_fermi_level_per_eV_per_atom": 0.54, "unenhanced_sommerfeld_coefficient_mJ_per_K2_per_mol_of_atoms": 1.27, "density_g_per_cm3": 5.13, "volume_Å3_per_atom": 24.54, "magnetic_order": "none", "formation_energy_with_spin_orbit_eV_per_atom": -0.838, "band_gap_with_spin_orbit_eV": 0.0, "states_at_fermi_level_with_spin_orbit_per_eV_per_atom": 0.52, "dimensions_of_bonding": 3, "is_polar": true, "nearest_neighbours_Å": {"Pt–Si": 2.36, "Ca–Si": 2.98, "Ca–Pt": 3.01}, "neighbours": {"Ca1": "3 Pt (1 at 3.01 and 2 at 3.02 Å), 4 Si at 3.30 Å and 6 Ca (2 at 3.62 and 4 at 3.76 Å)", "Ca2": "3 Si (2 at 2.98 and 1 at 3.08 Å), 4 Pt at 3.28 Å and 6 Ca (2 at 3.62 and 4 at 3.76 Å)", "Pt": "2 Si at 2.36 Å (132° apart) and 7 Ca (1 at 3.01, 2 at 3.02 and 4 at 3.28 Å)", "Si": "2 Pt at 2.36 Å (132° apart) and 7 Ca (2 at 2.98, 1 at 3.08 and 4 at 3.30 Å)"}, "lowest_mixture_of_other_formulas": [{"formula": "Ca3Pt2Si2", "space_group": "Pbcm", "share_of_atoms": 0.467, "formation_energy_eV_per_atom": -0.989, "structure_is_from": "Alexandria"}, {"formula": "Ca10Pt7Si3", "space_group": "P6_3/mcm", "share_of_atoms": 0.333, "formation_energy_eV_per_atom": -0.996, "structure_is_from": "the Materials Project"}, {"formula": "Ca2Si", "space_group": "Pnma", "share_of_atoms": 0.2, "formation_energy_eV_per_atom": -0.544, "structure_is_from": "the Materials Project"}], "energy_above_that_mixture_meV_per_atom": 52}, "structure": {"cell": {"a": 4.308, "b": 4.574, "c": 9.964}, "sites": [["Ca", "2a", 0, 0, 0], ["Ca", "2b", 0.5, 0, 0.2923], ["Pt", "2a", 0, 0, 0.6981], ["Si", "2b", 0.5, 0, 0.6013]], "relaxed_in": "r²SCAN", "before_relaxation": {"source": "a calculated one from the Alexandria database", "space_group": "Amm2", "cell": {"a": 4.285, "b": 4.571, "c": 10.096}, "sites": [["Ca", "2a", 0, 0, 0], ["Ca", "2b", 0.5, 0, 0.2915], ["Pt", "2a", 0, 0, 0.7001], ["Si", "2b", 0.5, 0, 0.5979]]}}, "notes_on_the_results": {"notes": ["Another structure of this formula, one from Alexandria in space group P2_1/m, lies 4 meV per atom below the crystal, which counts as a tie, and has nearly the same volume.", "No lower state came from starting with parallel or opposed spins."]}, "run_times": {"relaxation_and_ground_state": ["The learned potential PET-MAD, first guess at the structure, which DFT may not use (4 atoms): 13 s on 4 vCPUs (Intel Xeon).", "Our DFT code, r²SCAN single point, 10 runs: from 12 s (4 atoms, 90 k-points, spin-polarised) to 57 s (8 atoms, 168 k-points, spin-polarised, light settings) on 4 vCPUs (Intel Xeon), summing to 4.8 min.", "Our DFT code, r²SCAN relaxation (4 atoms, 420 k-points, 6 steps): 23 s on 4 vCPUs (Intel Xeon).", "Our DFT code, r²SCAN relaxation (4 atoms, 2,200 k-points, 7 steps): 49 s on 16 vCPUs (Intel Xeon).", "Our DFT code, r²SCAN single point with band energies (4 atoms, 504 k-points, bands at 347 k-points): 28 s on 4 vCPUs (Intel Xeon).", "Our DFT code, r²SCAN single point with density of states (4 atoms, 1,890 k-points): 23 s on 16 vCPUs (Intel Xeon).", "Our DFT code, r²SCAN+SOC single point with density of states (4 atoms, 1,890 k-points): 42 s on 16 vCPUs (Intel Xeon).", "Together these used 54 vCPU-minutes."]}}